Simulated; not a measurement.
{"formula": "Li3Sc(BO3)2", "space_group": "P2_1/c", "property": "effective masses", "method": {"name": "r²SCAN without spin–orbit coupling or phonons, as the bare bands' conductivity masses, averaged over each edge's carriers at 300 K", "program": "The DFT code and BoltzTraP2 26.3.1", "known_error": "We have no test on bands as narrow as its holes', whose masses depend strongly on the functional, and whose real carriers often hop as small polarons, while in our tests the electrons' masses of 12 semiconductors were 8% off HSE06's."}, "notes": ["A carrier's mass is the harmonic mean over directions.", "The distance to the next band is the least at one k-point, among the states within 0.1 eV of the edge.", "Coordinates of k are in the reciprocal axes of the conventional cell.", "The remaining notes are on the crystal's structure and ground state.", "The gap in r²SCAN is typically 20 to 30% too narrow, by our tests."], "values": {"electron_mass_mₑ": 2.5, "electron_masses_by_direction_mₑ": {"at 3° from c": 1.6, "along b": 2.5, "at 3° from the normal to the bc plane": 4.7}, "electron_density_of_states_mass_mₑ": 2.7, "effective_density_of_conduction_states_at_300_K_per_cm3": 1.1e+20, "conduction_bottom_at": "Γ", "distance_to_the_next_conduction_band_eV": 0.14, "hole_mass_mₑ": 3.8, "hole_masses_by_direction_mₑ": {"at 15° from a": 2.1, "at 15° from the normal to the ab plane": 5.7, "along b": 7.0}, "hole_density_of_states_mass_mₑ": 4.6, "effective_density_of_valence_states_at_300_K_per_cm3": 2.5e+20, "valence_top_at": "zone-boundary point k = (0.5, 0, 0)", "distance_to_the_next_valence_band_eV": 0.0}, "structure": {"cell": {"a": 4.764, "b": 5.928, "c": 9.383, "beta": 119.84}, "sites": [["Li", "2a", 0, 0, 0], ["Li", "4e", 0.3128, 0.2509, 0.2965], ["Sc", "2c", 0, 0, 0.5], ["B", "4e", 0.3908, 0.6931, 0.3757], ["O", "4e", 0.1224, 0.7357, 0.3898], ["O", "4e", 0.3072, 0.2477, 0.4966], ["O", "4e", 0.3709, 0.5832, 0.2412]], "relaxed_in": "r²SCAN", "starting_structure": "a measured one from the Crystallography Open Database"}, "ground_state": {"method": "r²SCAN", "program": "dft", "energy_above_hull_meV_per_atom": 0, "magnetic_order": "none"}, "run_times": {"this_property": ["r²SCAN single point with band energies, 5 runs (24 atoms, 40 k-points): from 5 s (bands at 73 k-points) to 13 s (bands at 320 k-points) on 16 vCPUs (AMD EPYC), summing to 49 s.", "BoltzTraP2, band interpolation and Boltzmann transport (24 atoms, 10 bands, 581 irreducible k-points): 6 s on 4 vCPUs (AMD EPYC).", "Together these used 13 vCPU-minutes."]}}